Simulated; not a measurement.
{"formula": "Rb3BrF2", "space_group": "Immm", "property": "relaxed structure and formation energy", "method": {"name": "r²SCAN+rVV10", "program": "dft"}, "notes": ["A learned potential took the relaxation's first steps, and DFT finished it. No distortion of lower symmetry was looked for, except any that an order of spins or orbitals brings, so the crystal may be unstable against one.", "The hull is built from a list of measured and predicted phases of these elements, in the same method. Most of those were relaxed by a learned potential and then loosely by DFT, which in a few left the potential's cell as it was.", "A label such as Rb1 counts that element's sites, in the structure's order.", "The formation energy is relative to bcc Rb, solid Br₂ and F₂ molecules.", "Our list of phases has no other structure of this formula, so none was compared.", "The gap of a halide in r²SCAN+rVV10 is typically 25 to 35% too narrow, by our tests."], "values": {"formation_energy_eV_per_atom": -2.579, "energy_above_hull_meV_per_atom": 27, "cohesive_energy_eV_per_atom": 3.54, "band_gap_eV": 5.05, "gap_is_direct": true, "least_direct_gap_eV": 5.05, "density_g_per_cm3": 3.61, "volume_Å3_per_atom": 28.66, "magnetic_order": "none", "dimensions_of_bonding": 3, "is_polar": false, "nearest_neighbours_Å": {"Rb–F": 2.68, "Rb–Br": 3.53}, "neighbours": {"Rb1": "2 F at 2.68 Å (180° apart) and 4 Br at 3.53 Å [RbF₂Br₄ octahedron, angles 78 to 102°]", "Rb2": "4 F (2 at 2.71 and 2 at 2.76 Å) and 2 Br at 3.58 Å [RbF₄Br₂ octahedron, angles 76 to 110°]", "Br": "8 Rb (4 at 3.53 and 4 at 3.58 Å)", "F": "5 Rb (1 at 2.68, 2 at 2.71 and 2 at 2.76 Å)"}, "shortest_distances_of_other_pairs_Å": {"Rb–Rb": 3.81}, "lowest_mixture_of_other_formulas": [{"formula": "RbF", "space_group": "Fm-3m", "share_of_atoms": 0.667, "formation_energy_eV_per_atom": -2.916, "structure_is_from": "the Materials Project"}, {"formula": "RbBr", "space_group": "Pm-3m", "share_of_atoms": 0.333, "formation_energy_eV_per_atom": -1.985, "structure_is_from": "the Materials Project"}], "energy_above_that_mixture_meV_per_atom": 27}, "structure": {"cell": {"a": 4.427, "b": 5.507, "c": 14.106}, "sites": [["Rb", "2a", 0, 0, 0], ["Rb", "4j", 0.5, 0, 0.3007], ["Br", "2c", 0.5, 0.5, 0], ["F", "4i", 0, 0, 0.1898]], "relaxed_in": "r²SCAN+rVV10", "before_relaxation": {"source": "a calculated one from the Alexandria database", "space_group": "Immm", "cell": {"a": 4.491, "b": 5.663, "c": 14.539}, "sites": [["Rb", "2a", 0, 0, 0], ["Rb", "4j", 0.5, 0, 0.3], ["Br", "2c", 0.5, 0.5, 0], ["F", "4i", 0, 0, 0.189]]}}, "notes_on_the_results": {"notes": ["The RbBr in the mixture lies 3 meV per atom below its usual form, which is in space group Fm-3m (COD 9009737).", "The relaxed crystal is itself among the listed phases, one from Alexandria.", "No moments survive from a start with parallel spins.", "The band gap is direct, at Γ."], "on_the_method": {"known_error": "On compounds with a large volume per atom in our tests, it missed measured formation enthalpies by 0.06 eV per atom and volumes by 1.7% on average. Its competing phases and elements may have used any of our builds. Put on one zero, their energies agreed within 0.13 meV per atom in nine of ten, but about one magnetic run in fifty ended in another state."}}, "run_times": {"relaxation_and_ground_state": ["The learned potential PET-MAD, first guess at the structure, which DFT may not use (6 atoms): 8 s on 4 vCPUs (AMD EPYC).", "r²SCAN+rVV10 single point, 2 runs (6 atoms): 12 s (240 k-points) and 13 s (48 k-points, spin-polarised) on 4 vCPUs (Intel Xeon).", "r²SCAN+rVV10 relaxation (6 atoms, 48 k-points, 5 steps): 12 s on 4 vCPUs (Intel Xeon).", "r²SCAN+rVV10 single point with band energies, 2 runs (6 atoms, 48 k-points): 7 s (bands at 4 k-points) and 10 s (bands at 78 k-points) on 4 vCPUs (Intel Xeon).", "Together these used 4.1 vCPU-minutes."]}}